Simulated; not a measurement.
{"formula": "Ca6Ga5Al", "space_group": "Cmmm", "property": "relaxed structure and formation energy", "method": {"name": "r²SCAN", "program": "dft", "known_error": "On alloys and other crystals with few anions or none in our tests, it missed measured formation enthalpies by 0.05 eV per atom and volumes by 1.5% on average. Its competing phases and elements may have used any of our builds. Put on one zero, their energies agreed within 0.13 meV per atom in nine of ten, but about one magnetic run in fifty ended in another state."}, "notes": ["A learned potential took the relaxation's first steps, and DFT finished it. No distortion of lower symmetry was looked for, except any that an order of spins or orbitals brings, so the crystal may be unstable against one.", "The hull is built from a list of measured and predicted phases of these elements, in the same method. Most of those were relaxed by a learned potential and then loosely by DFT, which in a few left the potential's cell as it was.", "The states at the Fermi level are averaged over about 0.1 eV.", "A label such as Ca1 counts that element's sites, in the structure's order.", "The formation energy is relative to fcc Ca, α-Ga and fcc Al.", "Our list of phases has no other structure of this formula, so none was compared."], "values": {"formation_energy_eV_per_atom": -0.43, "energy_above_hull_meV_per_atom": 74, "cohesive_energy_eV_per_atom": 2.95, "band_gap_eV": 0.0, "states_at_fermi_level_per_eV_per_atom": 0.43, "unenhanced_sommerfeld_coefficient_mJ_per_K2_per_mol_of_atoms": 1.0, "density_g_per_cm3": 3.49, "volume_Å3_per_atom": 24.43, "magnetic_order": "none", "dimensions_of_bonding": 3, "is_polar": false, "nearest_neighbours_Å": {"Ca–Ga": 3.12, "Ca–Al": 3.19}, "neighbours": {"Ca1": "6 Ga (2 at 3.12 and 4 at 3.14 Å), 2 Al at 3.19 Å and 6 Ca (1 at 3.58, 4 at 3.68 and 1 at 3.74 Å)", "Ca2": "7 Ga at 3.15 to 3.21 Å, 1 Al at 3.20 Å and 6 Ca at 3.61 to 3.68 Å", "Ga1": "8 Ca (4 at 3.14 and 4 at 3.19 Å)", "Ga2": "8 Ca (2 at 3.14, 2 at 3.15 and 4 at 3.16 Å) [cube]", "Ga3": "8 Ca (2 at 3.12, 4 at 3.17 and 2 at 3.21 Å)", "Al": "8 Ca (4 at 3.19 and 4 at 3.20 Å)"}, "shortest_distances_of_other_pairs_Å": {"Ga–Al": 3.59, "Ga–Ga": 3.65}, "lowest_mixture_of_other_formulas": [{"formula": "Ca8Ga7", "space_group": "P2_13", "share_of_atoms": 0.812, "formation_energy_eV_per_atom": -0.519, "structure_is_by_analogy": true}, {"formula": "Ca3Ga3Al2", "space_group": "Cmcm", "share_of_atoms": 0.1, "formation_energy_eV_per_atom": -0.508, "structure_is_from": "Alexandria"}, {"formula": "CaAl2", "space_group": "Fd-3m", "share_of_atoms": 0.087, "formation_energy_eV_per_atom": -0.363, "structure_is_from": "the Materials Project"}], "energy_above_that_mixture_meV_per_atom": 74}, "structure": {"cell": {"a": 5.163, "b": 15.512, "c": 7.321}, "sites": [["Ca", "4k", 0, 0, 0.2443], ["Ca", "8n", 0, 0.3312, 0.2493], ["Ga", "2b", 0.5, 0, 0], ["Ga", "4i", 0, 0.166, 0], ["Ga", "4j", 0, 0.1612, 0.5], ["Al", "2c", 0.5, 0, 0.5]], "relaxed_in": "r²SCAN", "before_relaxation": {"source": "a calculated one from the Alexandria database", "space_group": "Cmmm", "cell": {"a": 5.193, "b": 15.633, "c": 7.365}, "sites": [["Ca", "4k", 0, 0, 0.246], ["Ca", "8n", 0, 0.3317, 0.2493], ["Ga", "2b", 0.5, 0, 0], ["Ga", "4i", 0, 0.1659, 0], ["Ga", "4j", 0, 0.1627, 0.5], ["Al", "2c", 0.5, 0, 0.5]]}}, "notes_on_the_results": {"notes": ["No moments survive from a start with parallel spins."]}, "run_times": {"relaxation_and_ground_state": ["The learned potential PET-MAD, first guess at the structure, which DFT may not use (12 atoms): 11 s on 4 vCPUs (AMD EPYC).", "r²SCAN single point, 2 runs (12 atoms): 11 s (144 k-points, light settings) and 21 s (48 k-points, spin-polarised) on 4 vCPUs (AMD EPYC).", "r²SCAN single point, 2 runs (12 atoms): 11 s (144 k-points, spin-polarised, light settings) and 12 s (320 k-points) on 16 vCPUs (AMD EPYC).", "r²SCAN relaxation (12 atoms, 144 k-points, 3 steps): 11 s on 16 vCPUs (AMD EPYC).", "r²SCAN single point with band energies (12 atoms, 160 k-points, bands at 152 k-points): 19 s on 16 vCPUs (AMD EPYC).", "Together these used 17 vCPU-minutes."]}}